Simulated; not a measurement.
{"formula": "Ag6PdF12", "space_group": "R-3", "property": "electric field gradients and quadrupole couplings", "method": {"name": "r²SCAN", "program": "dft", "known_error": "In our tests on 74 crystals, none a known magnet or with a U, 83 quadrupole couplings lay typically 10% from the measured ones, but small ones can be far off, and in four salts with nearly degenerate d orbitals Fe's Mössbauer splittings were mostly 1.6 to 3 times too large."}, "notes": ["The gradients are for atoms at rest. Vzz is the tensor's principal value of largest size. A site's number counts its element's sites in the structure's order.", "The gradients are those of the magnetic state, whose order, uneven filling of the orbitals or slight distortion can give a site a gradient or an asymmetry that the structure's symmetry forbids. Where it makes a site's atoms differ, the largest is given.", "The remaining notes are on the crystal's structure and ground state.", "Without a U, r²SCAN can turn an insulating oxide or halide with moments into a metal.", "r²SCAN can give a metal moments that are too large, or that the real one lacks, and can choose the wrong order."], "caution": "Some of these results are doubtful; see the notes after them.", "values": {"sites": {"Ag": {"Vzz_1e21_V_per_m2": 1.91, "asymmetry": 0.9, "Vzz_axis": "at 37° to its shortest bond (to F)"}, "Pd": {"Vzz_1e21_V_per_m2": null}, "F1": {"Vzz_1e21_V_per_m2": 6.1, "asymmetry": 0.6}, "F2": {"Vzz_1e21_V_per_m2": 19.4, "asymmetry": 0.11}}}, "structure": {"cell": {"a": 10.103, "c": 9.454}, "sites": [["Ag", "18f", 0.044, 0.2507, 0.6516], ["Pd", "3a", 0, 0, 0], ["F", "18f", 0.0194, 0.233, 0.4007], ["F", "18f", 0.0534, 0.1802, 0.8841]], "relaxed_in": "r²SCAN", "starting_structure": "a calculated one from the Alexandria database"}, "ground_state": {"method": "r²SCAN", "program": "dft", "energy_above_hull_meV_per_atom": 3, "magnetic_order": "ferromagnetic"}, "notes_on_the_results": {"notes": ["In 10²¹ V/m², Vzz comes out as −1.45 (asymmetry 0.00) at Pd. That isn't given as a value, since it's what is left of large parts that cancel, on which our codes have disagreed.", "By Löwdin's projections, Ag's d orbitals hold 9.69 electrons, and dxy + dx²−y² − (dxz + dyz)/2 − dz² is +0.10, with z along the axis of Vzz. These counts move charge from anions to cations, so they compare only between sites with like neighbours, and to about 0.03 electron. A positive imbalance makes Vzz more positive, but uneven p orbitals, which aren't counted, often outweigh it.", "At F1 and F2, a coarser mesh of k-points may change the gradient by up to a quarter, or by 0.04 × 10²¹ V/m² where it is small.", "Where the asymmetry is near 1, Vzz's sign and axis say little.", "The remaining notes are on the crystal's structure and ground state.", "The ground state's Fermi level lies about 0.3 eV below a gap of about 0.6 eV, with 2 holes between them for every 19 atoms."]}, "run_times": {"this_property": ["r²SCAN single point with electric field gradients, 2 runs (19 atoms, spin-polarised): 48 s (325 k-points) and 1.7 min (800 k-points) on 16 vCPUs (AMD EPYC).", "r²SCAN single point (19 atoms, 432 k-points, spin-polarised): 60 s on 16 vCPUs (AMD EPYC).", "Together these used 56 vCPU-minutes."]}}